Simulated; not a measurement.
{"formula": "ZnInGaO4", "space_group": "R3m", "property": "a dopant's or impurity's charge states, levels and formation energy", "of": {"defect": "Y on Zn's site"}, "series": ["Guests on Zn's site in ZnInGaO4 (R3m)", "Y on Zn's site in different crystals"], "results": {"r²SCAN": {"method": {"name": "r²SCAN supercell at one k-point, searched from several starting structures in PBEsol, corrected for its size, and set against HSE06's band edges, with the energies of the states that are stable or nearly so from a larger supercell of 175 atoms", "program": "VASP 6.6.1 for the supercells and the alignment of the band edges, and our DFT code for the host's permittivities, gap in HSE06 and competing phases, with our own scripts for the search, the relaxations and the size correction", "known_error": "As it's run here, 16 levels of single donors were 0.12 eV from measured ones on average, or 39% of their mean depth. It gave no value for 4 more, which may be the harder ones. The tests of the method as it's run here weren't blind: the calculation, and our rules for which values count, were refined after results on those cases had been seen, though nothing was fitted to them. With earlier builds and no larger supercell, a blind test missed our pass mark on 20 donors, whose depths were 0.15 eV from measured ones on average (75% of the mean depth). Formation energies were checked only for 8 interstitial 3d metals in Si, and were 0.43 eV (16%) from measured ones on average, and mostly too low.", "formation_energies": "They are VASP's, all lowered by 0.03 eV, which is our DFT code's difference from it on single points at a charge of +1, each with its own elements. That is because VASP's PAW files here are lighter."}, "values": {"host_band_gap_in_HSE06_eV": 3.03, "stable_charges": [1, 0], "further_charges_may_be_stable": true, "transition_levels": [{"charges": "+1/0", "rests_on": "a hydrogen-like model with r²SCAN's band mass", "above_valence_band_eV": 3.0, "below_conduction_band_eV": 0.03, "kind": "shallow donor"}], "formation_energy_with_fermi_level_at_valence_band_top_eV": {"+1": -2.02, "0": 0.98}, "formation_energy_with_fermi_level_in_mid_gap_eV": -0.5, "growth_for_these_energies": {"favours_the_defect": "most", "chemical_potentials_from_elements_at_0_K_eV": {"Y": -5.2, "Zn": -0.21}, "in_equilibrium_with": ["the phases into which the crystal would decompose, in its place", "solid InO from Alexandria", "solid ZnO from the Materials Project", "solid In₂O₃ from the Materials Project", "solid ZnGa₂O₄ from the Materials Project", "solid Y₃In₂Ga₃O₁₂ from the Materials Project"]}}, "bader_charges": {"method": "Bader's partition of r²SCAN's density in our DFT code, on VASP's structures and spins, in units of e. They are usually much smaller than formal charges.", "by_the_cell's_charge": {"+1": {"guest": 2.19, "atom_that_it_replaces": 1.32, "nearest_neighbours": [{"element": "O", "count": 5, "mean_charge": -1.35, "in_the_perfect_crystal": -1.31}]}}}, "second_code": {"method": "Our DFT code repeated the stable states in r²SCAN as single points on VASP's structures and spins, with its own PAW files and its own energies of the elements. It then searched each for a lower electronic state, with the spin free and the atoms held. The structures, the band edges, any change in a larger supercell and any hydrogen-like estimate are taken from the first calculation, so those aren't checked.", "formation_energy_from_the_elements_in_mid_gap": {"VASP_eV": -5.47, "dft_eV": -5.5, "difference_as_percent": -0.5}, "search_by_charge": {"+1": "It found no state more than 0.05 eV lower."}}}, "HSE06": {"method": {"name": "HSE06 supercell at one k-point, with the atoms relaxed from where r²SCAN left them after a search in PBEsol, and corrected for its size, with r²SCAN's changes of energy in a larger supercell of 175 atoms", "program": "Our DFT code, after the semilocal runs in VASP 6.6.1, with our own scripts for the search, the relaxations and the size correction", "known_error": "As it's run here, 19 levels of single donors were 0.10 eV from measured ones on average, or 32% of their mean depth. It gave no value for 1 more, which may be the harder ones. The tests of the method as it's run here weren't blind: the calculation, and our rules for which values count, were refined after results on those cases had been seen, though nothing was fitted to them. With an earlier build of VASP, no larger supercell and the atoms held, a blind test missed our pass mark on 20 donors, whose depths were 0.13 eV from measured ones on average (59% of the mean depth)."}, "values": {"host_band_gap_eV": 3.06, "stable_charges": [1, 0], "further_charges_may_be_stable": true, "transition_levels": [{"charges": "+1/0", "rests_on": "a hydrogen-like model with r²SCAN's band mass", "above_valence_band_eV": 3.03, "below_conduction_band_eV": 0.03, "kind": "shallow donor"}]}}, "DD-RSH-CAM": {"method": {"name": "DD-RSH-CAM supercell at one k-point, with the atoms relaxed from where r²SCAN left them after a search in PBEsol, and corrected for its size, with r²SCAN's changes of energy in a larger supercell of 175 atoms", "program": "Our DFT code, after the semilocal runs in VASP 6.6.1, with our own scripts for the search, the relaxations and the size correction", "known_error": "As it's run here, 20 levels of single donors were 0.15 eV from measured ones on average, or 50% of their mean depth, and mostly too deep. The tests of the method as it's run here weren't blind: the calculation, and our rules for which values count, were refined after results on those cases had been seen, though nothing was fitted to them. With an earlier build of VASP, no larger supercell and the atoms held, a blind test missed our pass mark on 17 donors, whose depths were 0.19 eV from measured ones on average (79% of the mean depth)."}, "values": {"host_band_gap_eV": 4.49, "stable_charges": [1, 0], "further_charges_may_be_stable": true, "transition_levels": [{"charges": "+1/0", "rests_on": "a hydrogen-like model with r²SCAN's band mass", "above_valence_band_eV": 4.46, "below_conduction_band_eV": 0.03, "kind": "shallow donor"}]}}}, "agreement": "The functionals r²SCAN, HSE06 and DD-RSH-CAM agree that this defect can turn positive (a donor level), and that it is stable at a charge of +1 and 0. A level counts here however deep it is, and needn't dope the crystal. Further charges may be stable in each. The one level that can be compared is (+1/0): r²SCAN, HSE06 and DD-RSH-CAM make it shallow by the same hydrogen-like model, and differ by under 1% of the gap. These results aren't independent: the hybrids start from r²SCAN's structures and spins, or from each other's, and try no other charge, and r²SCAN takes HSE06's band edges.", "formation_energy_from_the_elements_in_mid_gap": {"about": "The guest comes from its element at 0 K, and any atom that it replaces returns to its own, so no compound limits their chemical potentials. The Fermi level is in the middle of HSE06's gap, and each method has its own lowest charge there. The elements have r²SCAN's structures and magnetic orders in each method, but for weak moments and moves worth under 0.05 eV, and any change that r²SCAN found in a larger supercell is added in each. Unless it's noted otherwise, the r²SCAN and rev-vdW-DF2 values are VASP's, shifted by our DFT code's difference from it on single points in r²SCAN. The HSE06 value comes from the same code and supercells as its levels, with no dispersion forces. The rev-vdW-DF2 value comes from single points in VASP on r²SCAN's structures and spins, at each charge within 0.5 eV of the lowest in r²SCAN. HSE06's and rev-vdW-DF2's formation energies haven't been checked against measurements. HSE06's value rests on elemental Y, and a hybrid is poorly suited to a metal with partly filled d bands.", "r²SCAN": {"program": "VASP, shifted towards our DFT code", "charge": 1, "energy_eV": -5.5}, "HSE06": {"program": "our DFT code", "charge": 1, "energy_eV": -5.46, "by_charge_with_fermi_level_at_valence_band_top_eV": {"+1": -6.99}}, "rev-vdW-DF2": {"program": "VASP, shifted towards our DFT code", "charge": 1, "energy_eV": -5.29}, "agreement": {"on_the_sign": "they agree", "spread_eV": 0.21, "spread_as_percent_of_the_mean_size": 4}}, "explaining_quantities": {"about": "These are for the first supercell, and the charges that came out stable, except those whose energy is only an estimate. Each functional relaxes from the last one's structure, and stops once it's predicted to gain under 8 meV more (16 in r²SCAN, after its first step), so distances may be a few hundredths of an Å off its own minimum, or still the last one's. One k-point can split bonds that should be equal, by as much as 6% for a soft centre in a narrow gap, and so a splitting of that size doesn't show a real distortion. A guest's move off its site may be false too. Orbitals are Kohn–Sham ones at the supercell's one k-point, which misses the band edges, and count from that functional's own valence-band top with no correction for the cell's charge, so they aren't transition levels. The nearest atoms needn't all be bonded.", "host_band_edges_on_r²SCAN's_structure_with_the_mean_potentials_aligned": {"r²SCAN": {"valence_band_top_eV": 0.0, "conduction_band_bottom_eV": 1.76}, "HSE06": {"valence_band_top_eV": -0.96, "conduction_band_bottom_eV": 2.07}}, "host_static_permittivity_in_r²SCAN_principal_values": [9.4, 9.4, 13.0], "r²SCAN": {"moments_and_shares": "within VASP's atomic spheres", "nearest_atoms_of_the_replaced_atom_Å": {"O": [1.97, 1.99, 1.99, 1.99]}, "by_charge": {"+1": {"nearest_atoms_Å": {"O": [2.12, 2.13, 2.14, 2.14, 2.4]}, "guest_off_its_site_Å": 0.01, "largest_move_of_a_host_atom_Å": 0.15, "the_cell's_moment_μB": 0, "highest_filled_orbital": {"eV": -0.27, "percent_on_the_guest": 1}, "lowest_empty_orbital": {"eV": 2.72, "percent_on_the_guest": 1}}}}, "HSE06": {"moments_and_shares": "Hirshfeld's and Voronoi's, in our DFT code", "nearest_atoms_of_the_replaced_atom_Å": {"O": [1.98, 2.0, 2.0, 2.0]}, "by_charge": {"+1": {"nearest_atoms_Å": {"O": [2.12, 2.12, 2.13, 2.13, 2.39]}, "guest_off_its_site_Å": 0.02, "largest_move_of_a_host_atom_Å": 0.14, "the_cell's_moment_μB": 0, "highest_filled_orbital": {"eV": -0.25, "percent_on_the_guest": 0}, "lowest_empty_orbital": {"eV": 4.03, "percent_on_the_guest": 1}}}}, "DD-RSH-CAM": {"moments_and_shares": "Hirshfeld's and Voronoi's, in our DFT code", "nearest_atoms_of_the_replaced_atom_Å": {"O": [1.99, 2.0, 2.0, 2.0]}, "by_charge": {"+1": {"nearest_atoms_Å": {"O": [2.12, 2.12, 2.12, 2.13, 2.39]}, "guest_off_its_site_Å": 0.01, "largest_move_of_a_host_atom_Å": 0.13, "the_cell's_moment_μB": 0, "highest_filled_orbital": {"eV": -0.16, "percent_on_the_guest": 0}, "lowest_empty_orbital": {"eV": 5.5, "percent_on_the_guest": 1}}}}}, "structure": {"host": {"relaxed_in": "r²SCAN", "relaxed_by": "our DFT code", "cell": {"a": 3.311, "c": 25.765}, "sites": [["Zn", "3a", 0, 0, 0], ["In", "3a", 0, 0, 0.2157], ["Ga", "3a", 0, 0, 0.4317], ["O", "3a", 0, 0, 0.0977], ["O", "3a", 0, 0, 0.3553], ["O", "3a", 0, 0, 0.5074], ["O", "3a", 0, 0, 0.9235]], "starting_structure": "a calculated one from the Materials Project"}, "defect_in_r²SCAN": {"supercell_vectors_Å": [[-4.966, -8.601, 0.0], [4.966, -8.601, 0.0], [-1.655, -4.779, 8.588]], "the_16_nearest_atoms_from_the_guest_by_charge_Å": {"+1": [["O", -0.02, 0.01, -2.12], ["O", 1.77, -1.03, 0.59], ["O", -0.01, 2.06, 0.59], ["O", -1.79, -1.02, 0.59], ["O", 0.0, 0.0, 2.4], ["Ga", -0.02, 1.95, 2.57], ["Ga", -1.7, -0.96, 2.58], ["Ga", 1.69, -0.97, 2.59], ["Zn", 1.68, 2.92, -0.01], ["Zn", 1.68, -2.92, -0.01], ["Zn", -1.69, -2.92, -0.01], ["Zn", 3.37, 0.01, -0.01], ["Zn", -1.7, 2.92, -0.02], ["Zn", -3.38, 0.01, -0.02], ["In", 1.67, -0.96, -3.13], ["In", -0.01, 1.94, -3.13]]}}}, "notes": {"on all the methods": ["Charges from +1 to −1 were calculated, in a supercell of 63 atoms whose images lie 9.9 Å apart. There, at one mean-value k-point, away from Γ, VASP relaxed 15 defect structures with PBEsol, and then, with r²SCAN, the best at each charge that the defect held. A relaxation stops, often at its first step in the second functional, once it is predicted to gain under 4 meV more in the first or 8 meV in the second (16 after its first step), and that gain is counted. One that runs out of steps may have up to 50 meV left. The size correction (after Kumagai and Oba) uses a static permittivity of 9.4 to 13.0 by axis. Of the structures in PBEsol, 4 began from random distortions, at a charge of +1. Where PBEsol left other forms near the best there, the lowest few were relaxed in r²SCAN too. That stage found no clearly lower state that is counted.", "At a charge of −1 the extra electrons spread widely from each of the search's usual starting structures that settled in PBEsol, whose conduction band lies too low. So four distorted starting structures were relaxed again at a k-point where that band lies 1.12 eV higher. None gave a settled structure with those electrons localised in the gap. A DX centre isn't ruled out.", "Only the nearest neighbours are listed, so longer bonds may be left out.", "Every value leaves out spin–orbit coupling, which in r²SCAN narrows the host's gap by 0.02 eV (1%).", "The host was relaxed with its symmetry kept. On a coarser k-mesh that both codes took, VASP's gap with the supercell's PAW files differs from our DFT code's in HSE06 by −0.051 eV (−1.7%), and in DD-RSH-CAM by −0.065 eV (−1.5%). The conduction-band bottom is set by our DFT code's gap, so depths below it from VASP's cells would change by as much against VASP's own.", "DD-RSH-CAM's share of exact exchange comes from the electronic permittivity in r²SCAN, and wasn't made self-consistent. Fitted to the screening in the random-phase approximation on r²SCAN's bands, its inverse range is 1.45 Å⁻¹.", "The search can still miss a lower structure. In 91 settled defects of a random sample, twelve further random starting structures at each charge that they held lowered the least energy at some Fermi level by over 0.1 eV in 11, in r²SCAN's first supercell. The median of those falls was 0.4 eV (17% of the gap), and the largest 1.9 eV. Counting unstable charges too, 27 of 424 states fell by over 0.1 eV. This record's values include no such further random structures.", "To scale any error here, 0.1 eV is 3.3% of this crystal's gap in HSE06. The tests and other runs of ours that the methods' notes cite mostly used earlier builds of the programs."], "on r²SCAN": ["Aligned by the mean electrostatic potential, HSE06's valence-band top lies 0.96 eV below r²SCAN's, and its conduction-band bottom 0.32 eV above r²SCAN's, whose gap is 1.76 eV with the supercell's settings. Unless it is said below, a deep level stays put while those edges move, so its depth changes by that edge's shift.", "With r²SCAN, VASP also relaxed the states that are stable or nearly so in a larger supercell, of 175 atoms whose images lie 12.8 Å apart, and corrected them likewise. That changed their energies by −0.07 eV at +1. The results include those changes, while the structures are the first cell's. Any other charge takes the change of the nearest one that was repeated. Counting from the valence-band top, the first cell alone gave (+1/0) shallow, about 0.029 eV from the conduction-band bottom by a hydrogen-like model.", "The level (+1/0) is shallow: no deeper state of its electron was found by a search that began in PBEsol, and a hydrogen-like model with a calculated band mass of 0.23 free-electron masses binds it by roughly 0.029 eV.", "At a charge of +1, it has 5 O at 2.12 to 2.40 Å, where Zn had 5 O at 1.97 to 2.52 Å.", "These energies put the crystal 22 meV per atom above its competing phases of other formulas, which is within the functional's error, so it is taken as level with them, which narrows the chemical potentials' range or fixes them.", "O₂ is taken as no richer than at 1000 K and 1 bar, and all else is at 0 K. With the Fermi level less than 2.02 eV above the valence-band top its energy is below zero, so it would form until it had pushed the Fermi level back.", "HSE06 often makes so wide a gap too narrow, by a few tenths of an eV or, in the widest, by over 2 eV, so levels may lie further from one edge or both than is given, and one just inside the true gap may be missed. The edges' error also passes into the formation energies of charged states, and of those with a shallow or localised carrier.", "The chemical potentials rest on energies at 0 K in r²SCAN, by our DFT code, of the elements, the host and any competing phases, each relaxed within its symmetry and searched for lower magnetic states in small cells. Those phases were picked from lists of known and predicted crystals by earlier calculations and learned potentials' estimates, so one may have been missed. Unmeasured cells that seem to be only the host with a little of the guest weren't counted.", "The potentials depend on a compound of which our lists have no measured structure. If it isn't really so stable, the defect would usually cost less."], "on HSE06": ["Our DFT code then relaxed the perfect cell and two of the defect's structures in HSE06, on the same lattice. The perfect cell's atoms moved by up to 0.01 Å, which gained 0.02 eV, and the defect's structures were given the same moves beforehand. The valence-band top and the gap of 3.06 eV are HSE06's by our DFT code for the crystal's own cell, whose atoms were relaxed likewise, but on a k-mesh and with its symmetry kept. That widened the gap by 0.03 eV.", "At each structure's end our DFT code searched for a lower electronic state, with the net spin free. The atoms were held in that search, so it can miss a state that is lower only once they have moved. For the states that count it found none more than 0.03 eV lower.", "With r²SCAN, VASP also relaxed the states that are stable or nearly so in a larger supercell, of 175 atoms whose images lie 12.8 Å apart, and corrected them likewise. That changed their energies by −0.07 eV at +1. HSE06 wasn't run in that cell, and its energies at those charges are given the same changes. Any other charge takes the change of the nearest one that was repeated.", "As the Fermi level rises through the gap, the defect's charge goes from +1 to 0. (+1/0) is shallow: no deeper state of its electron was found, and a hydrogen-like model with a calculated band mass of 0.23 free-electron masses binds it by roughly 0.029 eV. No negative state was found to be stable in the gap.", "Counting from the valence-band top, the study from r²SCAN's energies, in HSE06's gap of 3.03 eV on r²SCAN's structure, has (+1/0) shallow, about 0.029 eV from the conduction-band bottom by a hydrogen-like model.", "At a charge of +1, it has 5 O at 2.12 to 2.39 Å, where Zn had 5 O at 1.98 to 2.52 Å.", "In HSE06 some of the charge is in a band at a charge of 0, so that state is left out.", "The defect's own relaxation in HSE06 gained 0.02 eV at +1.", "These further numbers aren't settled. A state at a charge of 0 isn't counted, since some of the charge is in a band. If it is counted, then by HSE06's own states, at +1 and 0, (+1/0) lies 0.66 eV inside the conduction band. The energy of so spread an electron depends on the cell. At its one k-point, the perfect crystal's lowest empty level lies 0.99 eV above the conduction-band bottom, and the electron gains up to 0.18 eV by exchange with itself.", "A shallow level's depth isn't the hybrid's own, since the model takes the mass and permittivity that the study in r²SCAN used. HSE06 often makes so wide a gap too narrow, by a few tenths of an eV or, in the widest, by over 2 eV, so levels may lie further from one edge or both than is given, and one just inside the true gap may be missed."], "on DD-RSH-CAM": ["Our DFT code then relaxed the perfect cell and two of the defect's structures in DD-RSH-CAM, on the same lattice. The perfect cell's atoms moved by up to 0.02 Å, which gained 0.06 eV, and the defect's structures were given the same moves beforehand. The valence-band top and the gap of 4.49 eV are DD-RSH-CAM's by our DFT code for the crystal's own cell, whose atoms were relaxed likewise, but on a k-mesh and with its symmetry kept. That widened the gap by 0.06 eV. DD-RSH-CAM's share of exact exchange falls from 100% at short range to 24% at long range, which is the inverse of the crystal's electronic permittivity, and is half way between at 0.3 Å.", "At each structure's end our DFT code searched for a lower electronic state, with the net spin free. The atoms were held in that search, so it can miss a state that is lower only once they have moved. For the states that count it found none more than 0.03 eV lower.", "With r²SCAN, VASP also relaxed the states that are stable or nearly so in a larger supercell, of 175 atoms whose images lie 12.8 Å apart, and corrected them likewise. That changed their energies by −0.07 eV at +1. DD-RSH-CAM wasn't run in that cell, and its energies at those charges are given the same changes. Any other charge takes the change of the nearest one that was repeated.", "As the Fermi level rises through the gap, the defect's charge goes from +1 to 0. (+1/0) is shallow: no deeper state of its electron was found, and a hydrogen-like model with a calculated band mass of 0.23 free-electron masses binds it by roughly 0.029 eV. No negative state was found to be stable in the gap.", "Counting from the valence-band top, the study from r²SCAN's energies, in HSE06's gap of 3.0 eV, has (+1/0) shallow, about 0.029 eV from the conduction-band bottom by a hydrogen-like model.", "At a charge of +1, it has 5 O at 2.12 to 2.39 Å, where Zn had 5 O at 1.99 to 2.52 Å.", "In DD-RSH-CAM some of the charge is in a band at a charge of 0, so that state is left out.", "The defect's own relaxation in DD-RSH-CAM gained 0.03 eV at +1.", "These further numbers aren't settled. A state at a charge of 0 isn't counted, since some of the charge is in a band. If it is counted, then by DD-RSH-CAM's own states, at +1 and 0, (+1/0) lies 0.36 eV inside the conduction band. The energy of so spread an electron depends on the cell. At its one k-point, the perfect crystal's lowest empty level lies 1.03 eV above the conduction-band bottom, and the electron gains up to 0.48 eV by exchange with itself.", "A shallow level's depth isn't the hybrid's own, since the model takes the mass and permittivity that the study in r²SCAN used. In our tests on oxides of Zn, Cd or main-group metals, DD-RSH-CAM's gap was usually wider than the measured one, in nine of them by 0.7 eV on average. So this gap may be too wide, and levels may lie nearer one edge or both than is given."]}, "run_times": ["HSE06 single point, with a search for lower states, in our DFT code (63 atoms): 171 s on 8 vCPUs (AMD EPYC).", "HSE06 relaxation, with a search for lower states, in our DFT code (63 atoms): 124 s on 8 vCPUs (AMD EPYC).", "HSE06 band edges of the host in our DFT code (7 atoms): 11 s on 16 vCPUs (AMD EPYC).", "HSE06 relaxation of the host's own cell in our DFT code (7 atoms): 36 s on 8 vCPUs (AMD EPYC).", "HSE06 band edges of the host in our DFT code (7 atoms): 19 s on 8 vCPUs (AMD EPYC).", "HSE06 relaxation, with a search for lower states, in our DFT code, 2 runs (63 atoms): 15 to 28 s each on one H200.", "DD-RSH-CAM single point, with a search for lower states, in our DFT code (63 atoms): 296 s on 8 vCPUs (AMD EPYC).", "DD-RSH-CAM relaxation, with a search for lower states, in our DFT code (63 atoms): 214 s on 8 vCPUs (AMD EPYC).", "DD-RSH-CAM band edges of the host in our DFT code (7 atoms): 19 s on 16 vCPUs (AMD EPYC).", "DD-RSH-CAM relaxation of the host's own cell in our DFT code (7 atoms): 60 s on 8 vCPUs (AMD EPYC).", "DD-RSH-CAM band edges of the host in our DFT code (7 atoms): 63 s on 8 vCPUs (Intel Xeon).", "DD-RSH-CAM relaxation, with a search for lower states, in our DFT code, 2 runs (63 atoms): 26 to 29 s each on one H200.", "HSE06 single point of a reference in our DFT code, 2 runs (2 atoms): 28 to 32 s each on 8 vCPUs (AMD EPYC).", "r²SCAN single point, with a search for lower states, in our DFT code, 2 runs (63 atoms): 30 to 46 s each on 8 vCPUs (AMD EPYC, Intel Xeon).", "r²SCAN single point of a reference in our DFT code, 2 runs (2 atoms): 6 to 11 s each on 8 vCPUs (AMD EPYC, Intel Xeon)."]}